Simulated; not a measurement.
{"material": "amorphous C₅₂Si₂₄H₁₉O₅ at 2.405 g/cm³", "nominal_atomic_percent": {"C": 52.0, "H": 19.0, "O": 5.0, "Si": 24.0}, "how_its_cells_were_made": "Learned potentials (NEPs) cooled 6 melts of about 116 atoms (starting temperature 3800 to 4000 K) at 8.3 to 33 K/ps, at the stated density. Of several coolings of each, the amorphous one of lowest energy was annealed by the learned potential PET-MAD. The amorphous ones were 3 from NEP89 and 3 from the NEP fitted to PBEsol. VASP, in r²SCAN+rVV10 without spin, then relaxed each glass's atoms at 0 K. Springs hindered gas molecules from forming while it was hot, and O from bonding to C or H. The density is an input. So fast a quench leaves far more dangling bonds than a real film has, and the composition may really crystallise or unmix.", "cell": "Number 1 of 6. One cell's values scatter about the glass's.", "atoms_in_the_cell": {"C": 60, "H": 22, "O": 6, "Si": 28}, "structure": {"method": "A learned potential's quench, last relaxed in r²SCAN+rVV10 by our DFT code.", "cubic_cell_side_angstrom": 10.392, "positions_angstrom": {"C": [[3.78, 0.24, 1.68], [5.91, 7.48, 3.24], [1.89, 8.4, 1.95], [6.62, 9.82, 6.86], [6.03, 6.64, 4.44], [2.86, 8.13, 6.7], [3.91, 2.5, 8.53], [9.83, 8.78, 2.49], [2.68, 4.02, 6.16], [7.22, 8.01, 2.88], [3.33, 8.78, 5.55], [4.94, 6.7, 6.86], [6.96, 5.6, 4.43], [2.15, 2.26, 3.83], [4.9, 2.96, 1.74], [0.75, 9.3, 2.35], [0.02, 10.2, 5.91], [8.26, 7.05, 2.99], [0.92, 0.27, 2.42], [1.99, 8.74, 7.73], [8.01, 3.22, 1.6], [10.34, 5.22, 3.72], [10.24, 1.2, 2.25], [7.43, 9.35, 2.6], [6.89, 2.98, 8.0], [9.99, 3.44, 7.54], [0.24, 6.66, 3.62], [4.83, 8.5, 3.55], [8.76, 9.69, 2.23], [9.28, 3.71, 6.22], [4.3, 8.04, 4.85], [6.34, 1.05, 0.07], [9.06, 3.49, 2.49], [6.49, 0.1, 3.09], [7.29, 1.02, 4.03], [1.0, 4.3, 4.07], [9.05, 9.61, 6.14], [6.71, 4.72, 5.61], [10.29, 2.63, 2.61], [5.3, 9.92, 3.8], [5.1, 7.04, 5.46], [1.87, 4.65, 5.21], [0.98, 3.07, 3.39], [9.11, 1.31, 9.5], [5.68, 10.3, 7.98], [9.57, 7.49, 2.97], [8.01, 5.7, 3.49], [4.5, 0.33, 4.55], [6.83, 1.92, 4.92], [3.54, 6.93, 7.32], [8.83, 8.35, 5.75], [8.05, 10.32, 6.98], [9.03, 0.62, 1.87], [0.26, 1.1, 5.17], [3.19, 10.22, 5.07], [3.21, 0.31, 0.25], [1.54, 1.55, 5.1], [2.49, 0.84, 6.04], [9.12, 4.75, 3.24], [4.07, 4.06, 8.96]], "H": [[0.67, 10.12, 10.18], [9.61, 7.78, 5.29], [1.78, 8.43, 0.86], [6.22, 10.07, 5.88], [0.69, 7.16, 4.49], [2.39, 10.0, 0.12], [8.11, 1.0, 6.79], [0.25, 2.57, 7.4], [3.98, 10.35, 9.95], [9.85, 3.32, 5.39], [5.62, 4.64, 5.75], [6.62, 8.73, 6.9], [8.6, 4.0, 9.79], [1.72, 5.71, 5.44], [7.9, 7.83, 5.92], [0.56, 9.45, 5.3], [9.2, 4.79, 6.05], [7.03, 5.33, 6.47], [8.35, 0.84, 3.96], [4.65, 10.0, 7.76], [1.08, 8.14, 7.83], [9.87, 1.49, 4.54]], "O": [[7.69, 6.93, 8.27], [9.54, 8.75, 8.79], [10.19, 6.25, 7.88], [9.54, 6.72, 10.33], [1.86, 6.86, 9.83], [0.61, 4.63, 9.91]], "Si": [[3.57, 3.75, 0.5], [3.74, 8.79, 1.96], [5.01, 7.84, 10.35], [6.39, 9.7, 9.68], [5.97, 4.35, 9.08], [5.02, 2.06, 5.0], [1.29, 0.02, 7.3], [5.69, 1.67, 8.69], [6.08, 6.54, 8.35], [8.51, 10.05, 8.79], [5.44, 6.27, 1.7], [5.4, 1.16, 1.64], [8.64, 2.95, 8.74], [7.48, 3.16, 6.13], [3.89, 3.29, 3.41], [2.98, 7.72, 9.0], [6.39, 4.09, 1.2], [9.2, 7.17, 8.79], [0.63, 6.08, 0.27], [0.55, 0.96, 9.38], [2.61, 1.94, 9.89], [8.06, 1.59, 0.68], [2.57, 0.6, 3.1], [2.91, 5.05, 7.7], [3.4, 5.28, 2.3], [0.62, 4.83, 8.25], [3.47, 2.37, 6.66], [1.54, 6.6, 2.29]]}}, "density": {"method": "It's an input.", "g_per_cm3": 2.4}, "pressure": {"method": "The static pressure at that density, in r²SCAN+rVV10 by our DFT code.", "known_error": "It was within 1.5 GPa of VASP's in 19 films. It depends on the quench, and isn't a prediction of a deposited film's stress.", "gpa": 1.0}, "thermal_conductivity": {"method": "Calculated by the harmonic theory of Allen and Feldman, in r²SCAN+rVV10 without spin, by our plane-wave PAW DFT code. That relaxed the cell's atoms again at its volume, to 0.003 eV/Å, and found its force constants by perturbation theory, at 500 eV and the k-point (¼, ¼, ¼). They were interpolated to 4×4×4 wavevectors. The long-ranged forces of the Born charges are left out in this cell, where the filled and empty levels at that k-point, which may be a defect's, lie within 0.5 eV, and the levels there are smeared by 0.05 eV. A mode's diffusivity sums its couplings to the others by the heat flux, and we gave that sum's delta function a Gaussian's standard deviation of 2 meV, which is four spacings of the lower half of the modes. The modes have Bose–Einstein statistics, and the structure is frozen at every temperature. Anharmonicity, the long free paths of sound waves, any electrons' heat and a film's interfaces are left out.", "known_error": "It failed its check, and can read far too low. For 17 films of silicon nitride, silicon and carbon at room temperature, it gave a median 0.7 of the measured value, and 0.4 to 1.0 for eight in ten. It told them apart no better than one constant does. Hydrogenated silicon came out at a third of the measured value, and a bulk diamond-like carbon at under a tenth. Three carbon films read 0.8 to 1.5 at room temperature, and 0.4 to 0.9 at 100 K.", "cautions": ["Some of these results are doubtful; see the notes after them."], "at_300_k_w_per_m_k": 0.981, "along_x_y_and_z_at_300_k_w_per_m_k": [1.09, 1.14, 0.708], "by_temperature_w_per_m_k": {"100 K": 0.392, "150 K": 0.611, "200 K": 0.773, "250 K": 0.893, "300 K": 0.981, "400 K": 1.1, "500 K": 1.17, "600 K": 1.22}, "notes_on_the_results": {"cautions": ["In this cell, halving or doubling the Gaussian changes the value at 100 K by 16%."]}}, "run_times": ["r²SCAN+rVV10 relaxation, perturbation theory and Allen–Feldman sums in our DFT code (116 atoms): 596 s on 16 vCPUs (AMD EPYC)."]}